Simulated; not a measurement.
{"formula": "Rb4VBr6", "space_group": "R-3c", "property": "relaxed structure and formation energy", "method": {"name": "r²SCAN+U+rVV10 (U = 1 eV on V)", "program": "dft", "known_error": "On oxides and halides with a U in our tests, it missed measured formation enthalpies by 0.03 eV per atom and volumes by 2% on average. Its competing phases and elements may have used any of our builds. Put on one zero, their energies agreed within 0.13 meV per atom in nine of ten, but about one magnetic run in fifty ended in another state."}, "notes": ["A learned potential took the relaxation's first steps, and DFT finished it. No distortion of lower symmetry was looked for, except any that an order of spins or orbitals brings, so the crystal may be unstable against one.", "The hull is built from a list of measured and predicted phases of these elements, in the same method. Most of those were relaxed by a learned potential and then loosely by DFT, which in a few left the potential's cell as it was.", "The energies of the metals with a U, and of O₂, F₂ and Cl₂, each have a shift that is fitted to measured formation enthalpies.", "A label such as Rb1 counts that element's sites, in the structure's order.", "The formation energy is relative to bcc Rb, V's fitted energy and solid Br₂.", "Our list of phases has no other structure of this formula, so none was compared.", "In our tests on five chlorides and bromides, the gap in r²SCAN with a U was up to 1.5 eV too narrow.", "r²SCAN+U+rVV10 can choose the wrong magnetic order, or give one to a crystal that really has none."], "caution": "Some of these results are doubtful; see the notes after them.", "structure": {"cell": {"a": 12.788, "c": 16.127}, "sites": [["Rb", "6a", 0, 0, 0.25], ["Rb", "18e", 0.3728, 0, 0.25], ["V", "6b", 0, 0, 0], ["Br", "36f", 0.0272, 0.1846, 0.4036]], "relaxed_in": "r²SCAN+U+rVV10 (U = 1 eV on V)", "before_relaxation": {"source": "a guess, made by putting other elements into another crystal's structure, and relaxing or resizing it with learned potentials", "space_group": "R-3c", "cell": {"a": 13.014, "c": 16.216}, "sites": [["Rb", "6a", 0, 0, 0.25], ["Rb", "18e", 0.3744, 0, 0.25], ["V", "6b", 0, 0, 0], ["Br", "36f", 0.0257, 0.1816, 0.4048]]}}, "values": {"formation_energy_eV_per_atom": -1.79, "energy_above_hull_meV_per_atom": 1, "band_gap_eV": 3.22, "gap_is_direct": false, "least_direct_gap_eV": 3.23, "density_g_per_cm3": 3.81, "volume_Å3_per_atom": 34.6, "magnetic_order": "ferromagnetic", "kind_of_order_is_decided_in_this_method": false, "net_moment_μB_per_formula_unit": 3.0, "dimensions_of_bonding": 3, "is_polar": false, "nearest_neighbours_Å": {"V–Br": 2.7, "Rb–Br": 3.32}, "neighbours": {"Rb1": "6 Br at 3.32 Å [distorted RbBr₆ trigonal prism]", "Rb2": "8 Br at 3.43 to 3.59 Å", "V": "6 Br at 2.70 Å [VBr₆ octahedron]", "Br": "1 V at 2.70 Å and 5 Rb at 3.32 to 3.59 Å"}, "lowest_mixture_of_other_formulas": [{"formula": "RbBr", "space_group": "Pm-3m", "share_of_atoms": 0.545, "formation_energy_eV_per_atom": -1.985, "structure_is_from": "the Materials Project"}, {"formula": "RbVBr3", "space_group": "P6_3/mmc", "share_of_atoms": 0.455, "formation_energy_eV_per_atom": -1.558, "structure_is_from": "the Materials Project"}], "energy_above_that_mixture_meV_per_atom": 1}, "notes_on_the_results": {"notes": ["Another state ties with parallel spins, which are shown by convention.", "The RbBr in the mixture lies 3 meV per atom below its usual form, which is in space group Fm-3m (COD 9009737).", "The relaxed crystal is itself among the listed phases, one built by analogy with a form of K₄MnBr₆.", "The magnetic order is undecided, since the lowest states are too close to rank with confidence. The spins lie 7.9 Å or more apart and hardly couple, so they would be paramagnetic at all but the lowest temperatures.", "The gap depends on the order: in r²SCAN+U+rVV10 and on the same k-points, another state, with opposed spins and no net moment, has a gap that is 0.08 eV wider.", "Occupations of the d shells' natural orbitals, out of 1 for each spin, with U = 1 eV on V: V, majority 0.99 × 3, 0.16 × 2 and minority 0.12 × 2, 0.03 × 3.", "The band gap is indirect, from the zone-boundary point k = (0, 0.5, 1) to Γ. Both edges of the gap belong to the majority spin. The least direct gap within one spin lies at Γ. Here k is in the reciprocal axes of the conventional cell."]}, "run_times": {"relaxation_and_ground_state": ["The learned potential PET-OMat, first guess at the structure, which DFT may not use (22 atoms): 7 s on 4 vCPUs (AMD EPYC).", "r²SCAN+U+rVV10 single point, 8 runs (spin-polarised): from 10 s (22 atoms, 54 k-points) to 32 s (44 atoms, 8 k-points, light settings) on 16 vCPUs, summing to 2.5 min.", "r²SCAN+U+rVV10 single point (22 atoms, 16 k-points, spin-polarised, light settings): 45 s on 4 vCPUs (Intel Xeon).", "r²SCAN+U+rVV10 relaxation (22 atoms, 3×3×3 k-mesh, spin-polarised, 6 steps): 23 s on 16 vCPUs (Intel Xeon).", "r²SCAN+U+rVV10 single point (22 atoms, 3×3×3 k-mesh, light settings): 45 s on 4 vCPUs (Intel Xeon).", "r²SCAN+U+rVV10 single point with band energies, 2 runs (22 atoms, 54 k-points, spin-polarised): 62 s (bands at 29 k-points) and 64 s (bands at 10 k-points) on 16 vCPUs (Intel Xeon).", "Together these used 86 vCPU-minutes."]}}